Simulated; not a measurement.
{"formula": "CsCu4S3", "space_group": "P4/mmm", "property": "relaxed structure and formation energy", "method": {"name": "r²SCAN", "program": "dft", "known_error": "On compounds other than oxides and halides in our tests, it missed measured formation enthalpies by 0.06 eV per atom and volumes by 1.6% on average. Its competing phases and elements may have used one too. Put on one zero, their energies agreed within 0.13 meV per atom in nine of ten, but about one magnetic run in fifty ended in another state."}, "notes": ["A learned potential took the relaxation's first steps, and DFT finished it. No distortion of lower symmetry was looked for, except any that an order of spins or orbitals brings, so the crystal may be unstable against one.", "The hull is built from a list of measured and predicted phases of these elements, in the same method. Most of those were relaxed by a learned potential and then loosely by DFT, which in a few left the potential's cell as it was.", "In our tests the cohesive energies of 22 transition metals missed by 0.4 eV per atom on average, and a compound carries its elements' errors in proportion.", "The states at the Fermi level are averaged over about 0.1 eV.", "A label such as S1 counts that element's sites, in the structure's order.", "The formation energy is relative to bcc Cs, fcc Cu and orthorhombic S₈.", "Our list of phases has no other structure of this formula, so none was compared."], "values": {"formation_energy_eV_per_atom": -0.53, "energy_above_hull_meV_per_atom": 14, "cohesive_energy_eV_per_atom": 3.67, "band_gap_eV": 0.0, "states_at_fermi_level_per_eV_per_atom": 0.49, "unenhanced_sommerfeld_coefficient_mJ_per_K2_per_mol_of_atoms": 1.16, "density_g_per_cm3": 5.31, "volume_Å3_per_atom": 18.87, "magnetic_order": "none", "dimensions_of_bonding": 3, "is_polar": false, "nearest_neighbours_Å": {"Cu–S": 2.3, "Cs–S": 3.58}, "neighbours": {"Cs": "8 S at 3.58 Å [CsS₈ cube]", "Cu": "4 S (2 at 2.30 and 2 at 2.44 Å) and 5 Cu (4 at 2.79 and 1 at 2.85 Å) [CuS₄ tetrahedron, angles 107 to 119°]", "S1": "8 Cu at 2.44 Å", "S2": "4 Cu at 2.30 Å and 4 Cs at 3.58 Å"}, "shortest_distances_of_other_pairs_Å": {"Cs–Cu": 3.94, "Cs–Cs": 3.95}, "lowest_mixture_of_other_formulas": [{"formula": "CsCu3S2", "space_group": "P-3m1", "share_of_atoms": 0.5, "formation_energy_eV_per_atom": -0.623, "structure_is_from": "the Materials Project"}, {"formula": "CsCu3S3", "space_group": "Pm-3n", "share_of_atoms": 0.292, "formation_energy_eV_per_atom": -0.606, "structure_is_from": "Alexandria"}, {"formula": "Cu3S2", "space_group": "P-42_1m", "share_of_atoms": 0.208, "formation_energy_eV_per_atom": -0.267, "structure_is_by_analogy": true}], "energy_above_that_mixture_meV_per_atom": 14}, "structure": {"cell": {"a": 3.952, "c": 9.67}, "sites": [["Cs", "1a", 0, 0, 0], ["Cu", "4i", 0, 0.5, 0.3525], ["S", "1b", 0, 0, 0.5], ["S", "2h", 0.5, 0.5, 0.2316]], "relaxed_in": "r²SCAN", "before_relaxation": {"source": "a calculated one from the Materials Project", "space_group": "P4/mmm", "cell": {"a": 3.969, "c": 9.689}, "sites": [["Cs", "1a", 0, 0, 0], ["Cu", "4i", 0, 0.5, 0.3507], ["S", "1b", 0, 0, 0.5], ["S", "2h", 0.5, 0.5, 0.229]]}}, "notes_on_the_results": {"notes": ["The relaxed crystal is itself among the listed phases, one from the Materials Project, and the Materials Project or the COD lists a sample in its space group.", "No lower state came from starting with parallel or opposed spins."]}, "run_times": {"relaxation_and_ground_state": ["r²SCAN single point, 10 runs: from 8 s (8 atoms, 256 k-points, light settings) to 20 s (8 atoms, 256 k-points, spin-polarised, light settings) on 4 vCPUs (AMD EPYC), summing to 2.3 min.", "r²SCAN single point (16 atoms, 128 k-points, spin-polarised, light settings): 10 s on 16 vCPUs (AMD EPYC).", "r²SCAN relaxation (8 atoms, 256 k-points, 5 steps): 20 s on 4 vCPUs (AMD EPYC).", "r²SCAN single point with band energies (8 atoms, 294 k-points, bands at 156 k-points): 18 s on 4 vCPUs (AMD EPYC).", "Together these used 14 vCPU-minutes."]}}